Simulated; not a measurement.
{"formula": "PdCu2Au", "space_group": "I4/mmm", "property": "Bader charges", "method": {"name": "r²SCAN, with Bader's analysis of the density", "program": "our DFT code", "known_error": "In our tests on over 100 crystals, our DFT code's and VASP's mean charges of an element differed by 0.01 e in the median, and by about 0.3 e at most, in perchlorates, where our DFT code's match a calculation with all the electrons."}, "notes": ["A Bader charge is not an oxidation state: in a salt it's usually smaller, and in an alloy it also counts how the atoms share the space.", "Our own script averages the atoms' charges, and gives any maximum of the density on a bond between two like atoms of a non-metal or metalloid to those atoms.", "Electrons between the atoms, as in an electride, count as an atom's unless the density has a maximum there.", "The values leave out spin–orbit coupling."], "values": {"mean_charges_e": {"Pd": -0.2, "Cu": 0.31, "Au": -0.42}, "mean_basin_volumes_Å3": {"Pd": 15.6, "Cu": 10.9, "Au": 17.9}}, "structure": {"cell": {"a": 4.001, "c": 6.909}, "sites": [["Pd", "2a", 0, 0, 0], ["Cu", "4d", 0, 0.5, 0.25], ["Au", "2b", 0, 0, 0.5]], "relaxed_in": "r²SCAN", "starting_structure": "a calculated one from the Open Quantum Materials Database"}, "ground_state": {"method": "r²SCAN", "program": "our DFT code", "energy_above_hull_meV_per_atom": 0, "magnetic_order": "none"}, "run_times": {"this_property": ["Our DFT code, r²SCAN single point with Bader charges (4 atoms, 3,888 k-points): 21 s on 4 vCPUs (AMD EPYC)."]}}